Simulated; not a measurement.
{"formula": "Cs3Rb2NpS6", "space_group": "C2/m", "property": "lattice thermal conductivity", "of": {"temperature_K": 600}, "method": {"name": "the phonons' Boltzmann equation with three-phonon, four-phonon and isotope scattering, and wave-like tunnelling between branches, on forces from r²SCAN+rVV10", "program": "The DFT code, phono3py 4.13 and FourPhonon 1.3, with our own scripts for the force constants", "known_error": "In our tests near 300 K, some in PBEsol, crystals that were too anharmonic for this method or had imaginary modes came out at 0.3 to 4 times the measured value."}, "notes": ["Cs and Rb are ordered here on sites with like surroundings, over which a real sample may mix them at random. The conductivity is the ordered model's. Scattering by disorder is left out, so the disordered alloy's may be several times lower, above all where it mixes unlike masses.", "An element's sites are numbered in the order in which the structure lists them.", "Np is taken as one isotope, and the defects that radioactive decay leaves in a real crystal, which lower its conductivity, are left out.", "Wavevectors q are in the reciprocal axes of the conventional cell. After ≡ comes the shortest equivalent one.", "The vibrations are calculated without spin–orbit coupling, which can shift them with such heavy atoms.", "We haven't tested the vibrations of any compound of Np, Pu, Am or Cm against measurement.", "The remaining notes are on the crystal's structure and ground state.", "With spin–orbit coupling a gap in r²SCAN+rVV10 is usually too narrow, so it needn't be nearer the real one than the gap without."], "caution": "Some of these results are doubtful; see the notes after them.", "values": {"conductivity_W_per_m_K": null}, "structure": {"cell": {"a": 7.962, "b": 13.475, "c": 7.959, "beta": 108.64}, "sites": [["Cs", "2a", 0, 0, 0], ["Cs", "4g", 0, 0.3161, 0], ["Rb", "4h", 0, 0.1629, 0.5], ["Np", "2d", 0, 0.5, 0.5], ["S", "4i", 0.3121, 0, 0.7009], ["S", "8j", 0.1937, 0.3684, 0.6893]], "relaxed_in": "r²SCAN+rVV10", "starting_structure": "a calculated one from the Alexandria database"}, "ground_state": {"method": "r²SCAN+rVV10", "program": "dft", "energy_above_hull_meV_per_atom": 123, "magnetic_order": "none"}, "notes_on_the_results": {"notes": ["The conductivity isn't settled, since in displacements as large as thermal motion's at 600 K the cubic forces are 32.4% of the harmonic ones, and we trust force constants of the lattice at rest only up to 30%. The fitted force constants give no imaginary phonon.", "Its phonons' widths are on average 27.7% of their frequencies, counting none as over 100%, where we trust this perturbation theory only up to 8%. Without four-phonon scattering, whose calculated rates are unsure once they are so high, the mean width would be 16.0%. The solution itself came to 0.24 W/(m K), as a mean over directions. That and the figures below may be far off, and count as no values. In our tests, crystals that were too anharmonic mostly came out at 0.4 to 0.9 times their measured conductivities, but CuI at 4 times. The force constants were fitted to the forces in 118 randomly displaced supercells, with Born charges found by perturbation theory with r²SCAN.", "By direction, the solution came to 0.25 W/(m K) along a, 0.21 along b and 0.24 along c.", "The heat capacity is 1.21 MJ/(m³ K). In displacements as large as classical thermal motion's, the cubic forces are 32% of the harmonic ones. The strongest bonds set that figure, which says little of a loosely held atom. Over all the modes, most of which carry little heat, the phonons' widths are on average 27.7% of their frequencies, and would be 16.0% without four-phonon scattering. Four-phonon collisions make 22% of the scattering of those that carry the heat.", "Half of the heat is carried by phonons below 51 cm⁻¹, and nine tenths below 288, in a spectrum that reaches 336 and whose widest gap runs from 196 to 244. Half is carried by free paths of over 0.66 nm, in modes that hold 5.3% of the heat capacity. Half is carried by phonons that are faster than 1.0 km/s, and half by those that live longer than 0.74 ps. These medians follow whichever modes still carry the heat, so more scattering can raise them.", "By frequency, in steps of 50 cm⁻¹ from zero, the shares of the heat are 49, 32, 3, 1, 1, 5 and 8%. By branch, counted from the lowest at each wavevector, the first 6 carry 2, 19, 10, 12, 3 and 3%, and the other 30 together 52%.", "These are the 8 modes with the largest shares of the heat on this mesh of 810 wavevectors, each with its number of equivalent wavevectors, its frequency, speed and lifetime, and their joint share: branch 2 at q = (0, 0, 1/9), ×2, 8 cm⁻¹, 1.8 km/s, 12 ps, 2.3%; branch 4 at q = (1/9, 1/5, 0), ×4, 22 cm⁻¹, 3.0 km/s, 1.3 ps, 1.2%; branch 2 at q = (1/9, 1/5, −1/9), ×4, 13 cm⁻¹, 1.8 km/s, 3.1 ps, 1.1%; branch 3 at q = (0, 1/5, 0), ×2, 9 cm⁻¹, 1.9 km/s, 4.5 ps, 1.0%; branch 1 at q = (1/9, 0, −1/9), ×2, 7 cm⁻¹, 1.3 km/s, 7.9 ps, 0.9%; branch 2 at q = (1/9, 2/5, −2/9), ×4, 23 cm⁻¹, 1.6 km/s, 4.0 ps, 0.8%; branch 4 at q = (0, 2/5, 1/9), ×4, 30 cm⁻¹, 2.5 km/s, 1.5 ps, 0.8%; branch 2 at q = (1/3, 0, −2/9), ×2, 21 cm⁻¹, 1.5 km/s, 8.9 ps, 0.7%. The modes nearest Γ also stand for the longer waves that the mesh misses, so their shares, and those of the lowest frequencies, depend on the mesh. The four-phonon rates are sampled at random, so the lifetime and share of a mode that is scattered mostly that way can be far off.", "It would be 17% higher without four-phonon scattering, the same with one isotope of each element, and the same by relaxation times. Tunnelling between modes gives 68% of it, or 0.16 W/(m K), which is left out of the shares of the heat above. In grains of 100 nm, whose walls scatter every phonon, it is 0.23 W/(m K), or 96% as much. That includes 0.16 W/(m K) of tunnelling, which was calculated again with the walls' scattering added to the modes' widths. Of the heat in those grains, tunnelling aside, half is carried below 52 cm⁻¹ and nine tenths below 289, and the lowest three branches carry 31%. With tunnelling, the conductivity within such a grain is 0.25 W/(m K) along a, 0.21 along b and 0.24 along c. Tunnelling isn't calculated again for the mean values without four-phonon scattering and with one isotope of each element, but is held at 0.16 W/(m K).", "By the fitted force constants, the lowest optical mode at Γ is 2 cm⁻¹, with 87% of its kinetic energy on Cs (84% on Cs1); and the lowest mode of the waves that double the cell, at the zone-boundary point q = (1, 0, 0) ≡ (0, 1, 0), is 7 cm⁻¹, with 98% of its kinetic energy on Cs (96% on Cs1). Under 40 cm⁻¹ the fit can be off by tens of cm⁻¹, and can hide a weak instability. A mode can be low because its atoms are heavy, so these shares needn't show which atom is held most loosely.", "At 600 K its phonons are strongly damped. Heat then also shifts their frequencies, which is left out, and can change the value by a third or more.", "Its harmonic spectrum, by frozen waves, leaves it unsettled whether any mode is imaginary. The lowest came out at 3i cm⁻¹ at the zone-boundary point q = (1, 0, 0) ≡ (0, 1, 0).", "The remaining notes are on the crystal's structure and ground state.", "At its size, the gap in r²SCAN+rVV10 is typically 20 to 40% too narrow, by our tests, and can be under half the real one."]}, "run_times": {"this_property": ["Drawing of randomly displaced supercells: 2 s on 4 vCPUs (AMD EPYC).", "r²SCAN+rVV10 single point, 122 runs: from 72 s (36 atoms, 6 k-points) to 15 min (60 atoms, 12 k-points) on 16 vCPUs (Intel Xeon), summing to 7.1 h.", "r²SCAN DFPT permittivity and Born charges with their ground state (12 atoms, 96 k-points, 384-point k-mesh for the field's response in a reduced basis, 960-point k-mesh for the sum of the electric susceptibility): 6.5 min on 16 vCPUs (Intel Xeon).", "phono3py and FourPhonon, phonon Boltzmann transport with three-phonon scattering and randomly sampled four-phonon processes, after a fit of force constants to given forces (12 atoms, 810 three-phonon q-points): 6.8 min on 16 vCPUs (AMD EPYC).", "Together these used 116 vCPU-hours."]}}